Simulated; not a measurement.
{"formula": "Hf2CoRu5B2", "space_group": "P4/mbm", "property": "relaxed structure and formation energy", "method": {"name": "r²SCAN", "program": "dft", "known_error": "On magnetic metals in our tests, it missed measured formation enthalpies by 0.08 eV per atom and volumes by 2% on average. Its competing phases and elements may have used any of our builds. Put on one zero, their energies agreed within 0.13 meV per atom in nine of ten, but about one magnetic run in fifty ended in another state."}, "notes": ["A learned potential took the relaxation's first steps, and DFT finished it. No distortion of lower symmetry was looked for, except any that an order of spins or orbitals brings, so the crystal may be unstable against one.", "The values with spin–orbit coupling rest on a further run, with no atom moved and the spins started along c. All the others leave it out.", "The hull is built from a list of measured and predicted phases of these elements, in the same method. Most of those were relaxed by a learned potential and then loosely by DFT, which in a few left the potential's cell as it was.", "In our tests the cohesive energies of 22 transition metals missed by 0.4 eV per atom on average, and a compound carries its elements' errors in proportion.", "The states at the Fermi level are averaged over about 0.1 eV.", "A label such as Ru1 counts that element's sites, in the structure's order.", "Our list of phases has no other structure of this formula, so none was compared.", "r²SCAN puts the magnetic metals Cr, Fe and Co too low in energy beside many of their compounds, so one that has been made can seem unstable, most of all where that element is among its competing phases. In our tests, the formation energies of CoSb, Co₂P, Zr₂Co, HfCo₂, FeGe, FeSi and Cr₃Si lay about 0.1 to 0.2 eV per atom above measured ones, but those of Pt's alloys with Cr or Fe (CrPt₃, FePt, FePt₃ and Fe₃Pt) lay about as far below.", "r²SCAN can give a metal moments that are too large, or that the real one lacks, and can choose the wrong order."], "values": {"formation_energy_eV_per_atom": -0.564, "energy_above_hull_meV_per_atom": 0, "cohesive_energy_eV_per_atom": 6.7, "band_gap_eV": 0.0, "states_at_fermi_level_per_eV_per_atom": 0.4, "unenhanced_sommerfeld_coefficient_mJ_per_K2_per_mol_of_atoms": 0.95, "density_g_per_cm3": 12.01, "volume_Å3_per_atom": 13.03, "magnetic_order": "ferromagnetic", "kind_of_order_is_decided_in_this_method": true, "net_moment_μB_per_formula_unit": 3.13, "formation_energy_with_spin_orbit_eV_per_atom": -0.566, "band_gap_with_spin_orbit_eV": 0.0, "states_at_fermi_level_with_spin_orbit_per_eV_per_atom": 0.41, "dimensions_of_bonding": 3, "is_polar": false, "nearest_neighbours_Å": {"Ru–B": 2.19, "Co–Ru": 2.58, "Hf–B": 2.61}, "neighbours": {"Hf": "3 B (1 at 2.61 and 2 at 2.81 Å), 10 Ru (2 at 2.76, 4 at 2.82 and 4 at 2.93 Å) and 2 Hf at 3.05 Å", "Co": "8 Ru at 2.58 Å [cube]", "Ru1": "4 B at 2.23 Å, 6 Ru (4 at 2.73 and 2 at 3.05 Å) and 4 Hf at 2.76 Å", "Ru2": "2 B at 2.19 Å (88° apart), 2 Co at 2.58 Å, 6 Ru at 2.73 to 3.05 Å and 4 Hf (2 at 2.82 and 2 at 2.93 Å)", "B": "6 Ru (4 at 2.19 and 2 at 2.23 Å) and 3 Hf (1 at 2.61 and 2 at 2.81 Å)"}, "shortest_distances_of_other_pairs_Å": {"Co–Co": 3.05, "Hf–Co": 3.41}, "lowest_mixture_of_other_formulas": [{"formula": "Hf3Ru5B2", "space_group": "P4/mbm", "share_of_atoms": 0.5, "formation_energy_eV_per_atom": -0.73, "structure_is_by_analogy": true}, {"formula": "Hf2Ru5B4", "space_group": "Pbam", "share_of_atoms": 0.275, "formation_energy_eV_per_atom": -0.624, "structure_is_by_analogy": true}, {"formula": "Ru", "share_of_atoms": 0.125}, {"formula": "Co", "share_of_atoms": 0.1}], "energy_above_that_mixture_meV_per_atom": -28}, "structure": {"cell": {"a": 9.243, "c": 3.051}, "sites": [["Hf", "4g", 0.1756, 0.6756, 0], ["Co", "2a", 0, 0, 0], ["Ru", "2c", 0, 0.5, 0.5], ["Ru", "8j", 0.0713, 0.2133, 0.5], ["B", "4g", 0.3753, 0.8753, 0]], "relaxed_in": "r²SCAN", "before_relaxation": {"source": "a calculated one from the Alexandria database", "space_group": "P4/mbm", "cell": {"a": 9.305, "c": 3.054}, "sites": [["Hf", "4g", 0.1762, 0.6762, 0], ["Co", "2a", 0, 0, 0], ["Ru", "2c", 0, 0.5, 0.5], ["Ru", "8j", 0.0711, 0.2133, 0.5], ["B", "4g", 0.3756, 0.8756, 0]]}}, "notes_on_the_results": {"notes": ["The formation energy is relative to hcp Hf, ferromagnetic fcc Co (lower in r²SCAN than its usual form), hcp Ru and α-rhombohedral B."]}, "run_times": {"relaxation_and_ground_state": ["The learned potential PET-OMat, first guess at the structure, which DFT may not use (20 atoms): 10 s on 4 vCPUs (AMD EPYC).", "r²SCAN single point, 2 runs (20 atoms): 38 s (162 k-points, light settings) and 40 s (32 k-points, spin-polarised) on 4 vCPUs (Intel Xeon).", "r²SCAN single point, 15 runs (spin-polarised): from 15 s (20 atoms, 224 k-points, light settings) to 2.7 min (80 atoms, 54 k-points, light settings) on 16 vCPUs (Intel Xeon), summing to 17 min.", "r²SCAN relaxation (20 atoms, 144 k-points, spin-polarised, 5 steps): 44 s on 16 vCPUs (Intel Xeon).", "r²SCAN single point with band energies (20 atoms, 352 k-points, bands at 114 k-points, spin-polarised): 67 s on 16 vCPUs (Intel Xeon).", "r²SCAN single point with density of states (20 atoms, 108 k-points, 864-point k-mesh for the density of states, spin-polarised): 31 s on 16 vCPUs (Intel Xeon).", "r²SCAN+SOC single point with density of states (20 atoms, 108 k-points, 864-point k-mesh for the density of states): 2.3 min on 16 vCPUs (Intel Xeon).", "Together these used 6.0 vCPU-hours."]}}